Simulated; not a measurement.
{"formula": "Ba3MnS5", "space_group": "I4/mcm", "property": "effective masses", "method": {"name": "r²SCAN+rVV10 without spin–orbit coupling or phonons, as the bare bands' conductivity masses, averaged over each edge's carriers at 300 K", "program": "The DFT code and BoltzTraP2 26.3.1", "known_error": "We have no test on magnets, whose masses depend strongly on the functional."}, "notes": ["A carrier's mass is the harmonic mean over directions.", "The distance to the next band is the least at one k-point, among the states within 0.1 eV of the edge.", "The moments are held in their order, which a real crystal may have lost at 300 K. Another order, even of nearly the same energy, can halve or double a heavy mass.", "Coordinates of k are in the reciprocal axes of the conventional cell.", "The remaining notes are on the crystal's structure and ground state.", "Without a U, the gap in r²SCAN+rVV10 of a compound with moments on an open d shell can be several times too narrow.", "r²SCAN+rVV10 can choose the wrong magnetic order, or give one to a crystal that really has none."], "caution": "Some of these results are doubtful; see the notes after them.", "values": {"electron_mass_mₑ": 3.0, "electron_masses_by_direction_mₑ": {"in the ab plane": 5.6, "along c": 1.6}, "electron_density_of_states_mass_mₑ": 4.8, "effective_density_of_conduction_states_at_300_K_per_cm3": 2.6e+20, "conduction_bottom_at": "zone-boundary point k = (0.5, 0.5, 0)", "distance_to_the_next_conduction_band_of_its_spin_eV": 0.0, "hole_mass_mₑ": 2.0, "hole_masses_by_direction_mₑ": {"in the ab plane": 5.0, "along c": 0.94}, "hole_density_of_states_mass_mₑ": 3.4, "effective_density_of_valence_states_at_300_K_per_cm3": 1.6e+20, "valence_top_at": "Γ", "distance_to_the_next_valence_band_of_its_spin_eV": 0.26}, "structure": {"cell": {"a": 8.316, "c": 13.889}, "sites": [["Ba", "4a", 0, 0, 0.25], ["Ba", "8h", 0.1626, 0.6626, 0], ["Mn", "4b", 0, 0.5, 0.25], ["S", "4c", 0, 0, 0], ["S", "16l", 0.1412, 0.6412, 0.3505]], "relaxed_in": "r²SCAN+rVV10", "starting_structure": "a calculated one from the Open Quantum Materials Database"}, "ground_state": {"method": "r²SCAN+rVV10", "program": "dft", "energy_above_hull_meV_per_atom": 51, "magnetic_order": "antiferromagnetic"}, "notes_on_the_results": {"notes": ["HSE06 puts the valence top at zone-boundary point k = (0, 0, 1), so the holes' masses may differ from these.", "The gap of these bands, 0.43 eV, is well under HSE06's, 0.96, but HSE06 can overstate the gaps of such compounds, so either may be the nearer.", "The real crystal may be a metal, without these band edges."]}, "run_times": {"this_property": ["r²SCAN+rVV10 single point with band energies, 6 runs (18 atoms, 75 k-points, spin-polarised): from 20 s (bands at 17 k-points) to 2.6 min (bands at 320 k-points) on 16 vCPUs (AMD EPYC), summing to 9.0 min.", "BoltzTraP2, band interpolation and Boltzmann transport (18 atoms, 12 bands, 374 irreducible k-points): 8 s on 4 vCPUs (AMD EPYC).", "Together these used 2.4 vCPU-hours."]}}